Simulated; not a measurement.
{"formula": "La2RuGa12", "space_group": "P4/nbm", "property": "relaxed structure and formation energy", "method": {"name": "r²SCAN", "program": "dft", "known_error": "On alloys and other crystals with few anions or none in our tests, it missed measured formation enthalpies by 0.05 eV per atom and volumes by 1.5% on average. Its competing phases and elements may have used any of our builds. Put on one zero, their energies agreed within 0.13 meV per atom in nine of ten, but about one magnetic run in fifty ended in another state."}, "notes": ["The hull is built from a list of measured and predicted phases of these elements, in the same method. Most of those were relaxed by a learned potential and then loosely by DFT, which in a few left the potential's cell as it was.", "In our tests the cohesive energies of 22 transition metals missed by 0.4 eV per atom on average, and a compound carries its elements' errors in proportion.", "The states at the Fermi level are averaged over about 0.1 eV.", "A label such as Ga1 counts that element's sites, in the structure's order.", "The formation energy is relative to double hcp La, hcp Ru and α-Ga.", "Our list of phases has no other structure of this formula, so none was compared."], "caution": "Some of these results are doubtful; see the notes after them.", "values": {"formation_energy_eV_per_atom": -0.451, "energy_above_hull_meV_per_atom": 32, "cohesive_energy_eV_per_atom": 3.67, "band_gap_eV": 0.0, "states_at_fermi_level_per_eV_per_atom": 0.27, "unenhanced_sommerfeld_coefficient_mJ_per_K2_per_mol_of_atoms": 0.63, "density_g_per_cm3": 6.87, "volume_Å3_per_atom": 19.58, "magnetic_order": "none", "dimensions_of_bonding": 3, "is_polar": false, "nearest_neighbours_Å": {"Ga–Ga": 2.46, "Ru–Ga": 2.53, "La–Ga": 3.17}, "neighbours": {"La": "16 Ga at 3.17 to 3.76 Å", "Ru": "8 Ga at 2.53 Å [cube]", "Ga1": "5 Ga (1 at 2.46 and 4 at 2.67 Å) and 4 La at 3.17 Å", "Ga2": "5 Ga (1 at 2.46 and 4 at 2.56 Å) and 4 La at 3.40 Å", "Ga3": "2 Ru at 2.53 Å, 7 Ga (2 at 2.67, 1 at 2.70 and 4 at 3.03 Å) and 2 La at 3.31 Å", "Ga4": "7 Ga (1 at 2.46, 2 at 2.56 and 4 at 3.05 Å) and 2 La at 3.48 and 3.76 Å [2 more Ga at 3.62 Å]"}, "shortest_distances_of_other_pairs_Å": {"La–Ru": 3.86}, "lowest_mixture_of_other_formulas": [{"formula": "LaGa6", "space_group": "C2/m", "share_of_atoms": 0.467, "formation_energy_eV_per_atom": -0.419, "structure_is_from": "our own calculations"}, {"formula": "LaGa3", "space_group": "C2/m", "share_of_atoms": 0.267, "formation_energy_eV_per_atom": -0.682, "structure_is_by_analogy": true}, {"formula": "RuGa3", "space_group": "P4_2/mnm", "share_of_atoms": 0.267, "formation_energy_eV_per_atom": -0.398, "structure_is_from": "the Materials Project"}], "energy_above_that_mixture_meV_per_atom": 32}, "structure": {"origin_choice": 2, "cell": {"a": 6.067, "c": 15.958}, "sites": [["La", "4h", 0.75, 0.25, 0.2422], ["Ru", "2c", 0.75, 0.25, 0], ["Ga", "4g", 0.25, 0.25, 0.1838], ["Ga", "4g", 0.25, 0.25, 0.3378], ["Ga", "8m", -0.0001, 1.0001, 0.0845], ["Ga", "8m", 0.028, 0.972, 0.5756]], "relaxed_in": "r²SCAN", "before_relaxation": {"source": "a calculated one from the Alexandria database", "space_group": "P4/nbm", "origin_choice": 2, "cell": {"a": 6.145, "c": 15.856}, "sites": [["La", "4h", 0.75, 0.25, 0.2412], ["Ru", "2c", 0.75, 0.25, 0], ["Ga", "4g", 0.25, 0.25, 0.1888], ["Ga", "4g", 0.25, 0.25, 0.3464], ["Ga", "8m", 0, 1, 0.0854], ["Ga", "8m", 0.0792, 0.9208, 0.5681]]}}, "notes_on_the_results": {"notes": ["DFT reaches this structure both by itself and after a learned potential has taken the relaxation's first steps. No distortion of lower symmetry was looked for, except any that an order of spins or orbitals brings, so the crystal may be unstable against one.", "The crystal's relaxation moved far from the starting structure.", "No lower state came from starting with parallel or opposed spins."]}, "run_times": {"relaxation_and_ground_state": ["The learned potential PET-MAD, first guess at the structure, which DFT may not use (30 atoms): 16 s on 4 vCPUs (AMD EPYC).", "r²SCAN single point, 3 runs (30 atoms): from 34 s (16 k-points, spin-polarised) to 40 s (64 k-points, light settings) on 4 vCPUs (Intel Xeon), summing to 1.9 min.", "r²SCAN single point, 6 runs: from 20 s (30 atoms, 144 k-points) to 53 s (30 atoms, 64 k-points, spin-polarised, light settings) on 16 vCPUs (Intel Xeon), summing to 3.3 min.", "r²SCAN relaxation, 3 runs (30 atoms): from 22 s (32 k-points, 7 steps) to 48 s (72 k-points, 9 steps) on 16 vCPUs (Intel Xeon), summing to 1.7 min.", "r²SCAN single point with band energies (30 atoms, 100 k-points, bands at 63 k-points): 49 s on 16 vCPUs (Intel Xeon).", "Together these used 1.7 vCPU-hours."]}}